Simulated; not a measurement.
{"formula": "Tl2Ag2PtO6", "space_group": "C2/m", "property": "band gap", "method": {"name": "HSE06, without phonons or spin–orbit coupling, but for the values that name the coupling", "program": "dft", "known_error": "We have no test on such crystals, and in our tests on nine compounds of Pd, Pt or Ir without moments, none an oxide, fluoride or chloride, HSE06 missed the measured gap by 0.3 eV on average, either way."}, "notes": ["HSE06's band edges were sought on its k-mesh, at points where the ground state's bands lie at or near their edges, and where its own levels pointed to a narrower gap. So a place that symmetry doesn't fix is usually taken from those bands, and is only rough.", "The change that spin–orbit coupling makes to the gap is from HSE06 made self-consistent with it.", "Coordinates of k are in the reciprocal axes of the conventional cell."], "structure": {"cell": {"a": 5.826, "b": 9.959, "c": 6.111, "beta": 91.61}, "sites": [["Tl", "4g", 0, 0.3374, 0], ["Ag", "4h", 0, 0.1496, 0.5], ["Pt", "2a", 0, 0, 0], ["O", "4i", 0.2997, 0, 0.1675], ["O", "8j", 0.1322, 0.1499, 0.8237]], "relaxed_in": "r²SCAN", "starting_structure": "a calculated one from the Alexandria database"}, "values": {"band_gap_eV": 1.38, "gap_type": "indirect", "valence_top_at": "near k = (0.21, 0, −0.31)", "conduction_bottom_at": "Γ", "least_direct_gap_eV": 1.47, "least_direct_gap_at": "Γ", "band_gap_with_spin_orbit_eV": 1.37, "least_direct_gap_with_spin_orbit_eV": 1.46}, "ground_state": {"method": "r²SCAN", "program": "dft", "energy_above_hull_meV_per_atom": 65, "band_gap_eV": 0.58, "band_gap_with_spin_orbit_eV": 0.58, "magnetic_order": "none"}, "notes_on_the_results": {"notes": ["The coupling changes the ground state's gap by at most a third, and on average narrows its direct gaps by under a third of the least one, so the bands are taken not to be inverted by it."]}, "run_times": {"this_property": ["HSE06 single point with band energies, 2 runs (11 atoms, bands at 5 k-points): 15 s (63 k-points) and 37 s (90 k-points) on 16 vCPUs (Intel Xeon).", "HSE06+SOC single point with band energies (11 atoms, 63 k-points, bands at 1 k-point): 2.5 min on 16 vCPUs (Intel Xeon).", "Together these used 55 vCPU-minutes."]}}